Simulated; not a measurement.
{"formula": "HfPdGa", "space_group": "P-62c", "property": "electron–phonon coupling and superconductivity", "method": {"name": "Harmonic phonons and their coupling to the electrons by linear response in r²SCAN, without spin–orbit coupling, and then the isotropic Eliashberg equations, with an assumed μ* of 0.13, the conventional value (arXiv:cond-mat/9604124), which we take at the phonons' root mean square energy", "program": "dft", "known_error": "In our tests on 39 superconductors it gave 0.3 to 5.5 times the measured transition temperature, and typically 1.3 times, on 20 its λ was typically 1.5 times the value inferred from experiment, and a few metals that hardly superconduct, or don't, got transitions of up to 12 K."}, "notes": ["The mesh of phonons stands for a supercell 14 Å wide. The electrons' smearing of 0.4 eV, with which the phonons were calculated, can hide a weak charge-density wave. For the sums over the Fermi surface, the phonons and their coupling were interpolated onto a much denser mesh.", "Our own script gets the gap at 0 K, which is Δ and not 2Δ, from the isotropic transition by Mitrović's fit, the coherence length from that gap, and the penetration depth from λ and the plasma energy, as means over directions for a crystal without defects."], "caution": "Some of these results are doubtful; see the notes after them.", "values": {"electron_phonon_coupling_lambda": 0.56, "lambda_by_the_element_that_moves": {"Hf": 0.21, "Pd": 0.21, "Ga": 0.14}, "three_lowest_branches_share_of_lambda_percent": 38, "most_strongly_coupled_share_of_the_zone_that_gives_half_of_lambda_percent": 26, "superconducting_temperature_K": 1.1, "superconducting_temperature_at_other_mu_star_K": {"0.10": 1.7, "0.16": 0.65}, "superconducting_temperature_anisotropic_K": 1.2, "superconducting_temperature_by_mcmillans_formula_K": 1.3, "superconducting_temperature_by_allen_and_dynes_formula_K": 1.3, "superconducting_gap_meV": 0.17, "gap_spread_percent": 34, "london_penetration_depth_nm": 130, "coherence_length_nm": 200, "sommerfeld_coefficient_with_phonon_enhancement_mJ_per_K2_per_mol_of_formula_units": 3.8, "states_of_both_spins_at_fermi_level_per_eV_per_atom": 0.35, "plasma_energy_eV": 1.9, "root_mean_square_fermi_speed_1e6_m_per_s": 0.25, "coupling_weighted_logarithmic_mean_phonon_energy_meV": 9.1, "coupling_weighted_root_mean_square_phonon_energy_meV": 12, "lambda_times_mean_square_phonon_energy_meV2": 83, "phonon_energy_below_which_half_of_lambda_lies_meV": 9.9, "highest_phonon_energy_meV": 29}, "structure": {"cell": {"a": 7.152, "c": 6.922}, "sites": [["Hf", "6h", 0.0216, 0.409, 0.25], ["Pd", "2b", 0, 0, 0.25], ["Pd", "4f", "1/3", "2/3", 0.5318], ["Ga", "6g", 0.7314, 0, 0]], "relaxed_in": "r²SCAN", "starting_structure": "a measured one from the Crystallography Open Database"}, "ground_state": {"method": "r²SCAN", "program": "dft", "energy_above_hull_meV_per_atom": 5, "magnetic_order": "none"}, "notes_on_the_results": {"notes": ["The anisotropic transition temperature is from equations that let the gap vary over the Fermi surface, and follow the density of states away from the Fermi level. At a quarter of that temperature, the middle 90% of the states at the Fermi level have gaps of 0.15 to 0.21 meV, a spread of 34% of their mean.", "With an eighth of the points on the mesh for the Fermi surface, λ comes out 3% lower, and the transition 0.1 K lower. The full mesh's density of states is within 3% of the converged one. The phonons' own mesh wasn't refined.", "The remaining notes are on the crystal's structure and ground state.", "The crystal lies 5 meV per atom above another structure of this formula, one built by analogy with a form of HfPdGe, in space group P2_1/m."]}, "run_times": {"this_property": ["r²SCAN single point, 2 runs (18 atoms): 27 s (4×4×4 k-mesh) and 79 s (7×7×7 k-mesh) on 4 vCPUs (Intel Xeon).", "r²SCAN relaxation (18 atoms, 162 k-points, 2 steps): 28 s on 16 vCPUs (Intel Xeon).", "r²SCAN DFPT electron–phonon coupling with its ground state, Boltzmann resistivity and Eliashberg equations (18 atoms, 4×4×4 k-mesh, 2×2×2 q-mesh, 12×12×12 fine k- and q-mesh): 31 min on 60 vCPUs (Intel Xeon).", "Together these used 31 vCPU-hours."]}}